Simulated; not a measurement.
{"formula": "YMgIn", "space_group": "P-62m", "property": "surface energy and work function", "of": {"face": "(0 0 0 1)", "terminations": ["Y3In, with Mg3In2 at 2.33 Å beneath it as cut", "Mg3In2, with Y3In at 2.33 Å beneath it as cut"]}, "method": {"name": "r²SCAN on a slab", "program": "dft", "known_error": "In our r²SCAN tests, work functions were 0.2 eV too low on average and up to 0.7 (37 faces of 16 crystals), and five elements' mean surface energies within 21% of measurement; compounds' are untested."}, "notes": ["The surface stress is rough: in our test on one face of a metal, it went from 0.8 to 1.9 N/m with the mesh and the thickness.", "The cut breaks 18.4 Y–Mg (3.38 to 3.67 Å), 12.2 Y–In (3.23 Å) and 6.1 Mg–In (2.96 Å) bonds per nm², for the two new faces together.", "The slab's two sides differ, so its energy and stress are their means, and any pair of numbers is in the order of the terminations.", "The slab is bare and stoichiometric. A learned potential (PET-OMat) chose its cut and starting positions, from which r²SCAN relaxed it, with its middle held. A reconstruction may have been missed, and no other thickness was tried."], "structure": {"cell": {"a": 7.523, "c": 4.666}, "sites": [["Y", "3f", 0.4341, 0, 0], ["Mg", "3g", 0.7587, 0, 0.5], ["In", "1a", 0, 0, 0], ["In", "2d", "1/3", "2/3", 0.5]], "relaxed_in": "r²SCAN", "starting_structure": "a calculated one from the Materials Project", "slab": {"atoms": 27, "thickness_A": 14.0, "surface_cell": {"a": 7.52, "b": 7.52, "gamma": 120.0}}}, "values": {"mean_surface_energy_J_per_m2": 1.3, "work_function_eV": [3.54, 3.88], "mean_tensile_surface_stress_averaged_over_directions_N_per_m": 0.4, "outer_atoms_move_out_from_slab_middle_A": [{"Y": -0.12, "In": 0.25}, {"Mg": -0.04, "In": -0.14}]}, "ground_state": {"method": "r²SCAN", "program": "dft", "energy_above_hull_meV_per_atom": 0, "magnetic_order": "none"}, "run_times": {"this_property": ["The learned potential PET-OMat, first guess at the structure, which DFT may not use (9 atoms): 10 s on 4 vCPUs (AMD EPYC).", "The learned potential PET-OMat, screening and relaxations of candidate slabs, 3 runs (at most 112 atoms): from 28 s (1 face) to 2.5 min (11 faces) on 16 vCPUs (AMD EPYC), summing to 3.9 min.", "r²SCAN relaxation in a fixed cell, 4 runs (cell with vacuum): from 33 s (18 atoms, 40 k-points, 5 steps) to 65 s (36 atoms, 25 k-points, 4 steps) on 16 vCPUs (AMD EPYC), summing to 3.0 min.", "r²SCAN single point, 4 runs (cell with vacuum): from 27 s (27 atoms, 64 k-points) to 65 s (36 atoms, 49 k-points) on 16 vCPUs (AMD EPYC), summing to 2.7 min.", "r²SCAN single point, 3 runs (9 atoms): from 32 s (896 k-points) to 1.8 min (1,127 k-points) on 4 vCPUs (AMD EPYC), summing to 4.0 min.", "Together these used 2.8 vCPU-hours.", "These runs were for 4 cuts of its faces together."]}}